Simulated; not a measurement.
{"formula": "Y3RuCu", "space_group": "Pmmn", "property": "relaxed structure and formation energy", "method": {"name": "r²SCAN", "program": "dft", "known_error": "On alloys and other crystals with few anions or none in our tests, it missed measured formation enthalpies by 0.05 eV per atom and volumes by 1.5% on average. Its competing phases and elements may have used any of our builds. Put on one zero, their energies agreed within 0.13 meV per atom in nine of ten, but about one magnetic run in fifty ended in another state."}, "notes": ["A learned potential took the relaxation's first steps, and DFT finished it. No distortion of lower symmetry was looked for, except any that an order of spins or orbitals brings, so the crystal may be unstable against one.", "The hull is built from a list of measured and predicted phases of these elements, in the same method. Most of those were relaxed by a learned potential and then loosely by DFT, which in a few left the potential's cell as it was.", "In our tests the cohesive energies of 22 transition metals missed by 0.4 eV per atom on average, and a compound carries its elements' errors in proportion.", "The states at the Fermi level are averaged over about 0.1 eV.", "A label such as Y1 counts that element's sites, in the structure's order.", "The formation energy is relative to hcp Y (ferromagnetic in r²SCAN, unlike the real metal; the moments lower that metal by about 40 meV per Y atom), hcp Ru and fcc Cu.", "Our list of phases has no other structure of this formula, so none was compared."], "structure": {"origin_choice": 2, "cell": {"a": 4.081, "b": 9.022, "c": 6.435}, "sites": [["Y", "2a", 0.25, 0.25, 0.2415], ["Y", "4e", 0.25, 0.0583, 0.7247], ["Ru", "2b", 0.25, 0.75, 0.4658], ["Cu", "2b", 0.25, 0.75, 0.0677]], "relaxed_in": "r²SCAN", "before_relaxation": {"source": "a calculated one from the Alexandria database", "space_group": "Pmmn", "origin_choice": 2, "cell": {"a": 4.097, "b": 8.984, "c": 6.532}, "sites": [["Y", "2a", 0.25, 0.25, 0.233], ["Y", "4e", 0.25, 0.0584, 0.7186], ["Ru", "2b", 0.25, 0.75, 0.4746], ["Cu", "2b", 0.25, 0.75, 0.0748]]}}, "values": {"formation_energy_eV_per_atom": -0.221, "energy_above_hull_meV_per_atom": 78, "cohesive_energy_eV_per_atom": 4.73, "band_gap_eV": 0.0, "states_at_fermi_level_per_eV_per_atom": 0.89, "unenhanced_sommerfeld_coefficient_mJ_per_K2_per_mol_of_atoms": 2.09, "density_g_per_cm3": 6.05, "volume_Å3_per_atom": 23.69, "magnetic_order": "none", "dimensions_of_bonding": 3, "is_polar": false, "nearest_neighbours_Å": {"Ru–Cu": 2.56, "Y–Ru": 2.78}, "neighbours": {"Y1": "2 Ru at 2.78 Å, 2 Cu at 2.85 Å and 8 Y (4 at 3.46, 2 at 3.56 and 2 at 3.75 Å)", "Y2": "3 Ru (2 at 2.94 and 1 at 3.24 Å), 3 Cu (2 at 2.99 and 1 at 3.55 Å) and 7 Y at 3.46 to 3.75 Å", "Ru": "1 Cu at 2.56 Å and 8 Y (2 at 2.78, 4 at 2.94 and 2 at 3.24 Å)", "Cu": "1 Ru at 2.56 Å and 8 Y (2 at 2.85, 4 at 2.99 and 2 at 3.55 Å)"}, "lowest_mixture_of_other_formulas": [{"formula": "Y5Ru2", "space_group": "C2/c", "share_of_atoms": 0.467, "formation_energy_eV_per_atom": -0.323, "structure_is_from": "the Materials Project"}, {"formula": "YCu", "space_group": "Pnma", "share_of_atoms": 0.267, "formation_energy_eV_per_atom": -0.242, "structure_is_from": "the Materials Project"}, {"formula": "Y2RuCu", "space_group": "P4/mmm", "share_of_atoms": 0.267, "formation_energy_eV_per_atom": -0.316, "structure_is_from": "OQMD"}], "energy_above_that_mixture_meV_per_atom": 78}, "notes_on_the_results": {"notes": ["No lower state came from starting with parallel or opposed spins."]}, "run_times": {"relaxation_and_ground_state": ["The learned potential PET-MAD, first guess at the structure, which DFT may not use (10 atoms): 14 s on 4 vCPUs (AMD EPYC).", "r²SCAN single point, 9 runs (10 atoms): from 11 s (144 k-points, light settings) to 44 s (144 k-points, spin-polarised, light settings) on 4 vCPUs (AMD EPYC), summing to 4.4 min.", "r²SCAN single point, 3 runs (spin-polarised, light settings): from 12 s (10 atoms, 144 k-points) to 24 s (20 atoms, 72 k-points) on 16 vCPUs (AMD EPYC), summing to 53 s.", "r²SCAN relaxation (10 atoms, 168 k-points, 6 steps): 13 s on 16 vCPUs (AMD EPYC).", "r²SCAN single point with band energies (10 atoms, 200 k-points, bands at 182 k-points): 11 s on 16 vCPUs (AMD EPYC).", "Together these used 39 vCPU-minutes."]}}